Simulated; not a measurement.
{"formula": "MoTe4Br", "space_group": "P-1", "property": "Seebeck coefficient against doping and temperature", "of": {"carriers": "electrons"}, "method": {"name": "Boltzmann equation at a constant relaxation time, on r²SCAN's bands with spin–orbit coupling and without rVV10", "program": "The DFT code and BoltzTraP2 26.3.1", "known_error": "In our tests on 18 doped crystals with gaps under 1 eV in r²SCAN, it missed 76 measured coefficients by 24 μV/K in the median, and nine in ten by under 100."}, "notes": ["BoltzTraP2 interpolated the bands from 600 k-points that symmetry leaves distinct, and misses further points near the edges by about 1 meV.", "Each mass is that of one parabolic band with as many electrons and the same conductivity or Seebeck coefficient. Those are of the electrons alone, and count the undoped crystal's own among them.", "The values without an axis are for grains of all orientations side by side. In so low a symmetry the axes are the conductivity's principal ones, which are found anew at each doping and temperature.", "While one sign of carrier conducts, the coefficient depends on how the relaxation time changes with energy, and not on its length. The second set of values has scattering in proportion to the density of states, which in doped crystals missed measurements by more, nearly always falling short, and sometimes had the wrong sign.", "The highest power factor is sought among the dopings of 10¹⁷ to 10²¹ per cm³ that give the coefficient the carriers' own sign, and leave the Fermi level within 0.5 eV of the gap.", "Doping only moves the Fermi level in the static crystal's bands, which is crude at 10²¹ per cm³. Phonon drag and polarons are left out, and whether the crystal can be so doped or so heated isn't calculated.", "The remaining notes are on the crystal's structure and ground state.", "Without spin–orbit coupling, a narrow gap in r²SCAN+rVV10 of a compound of Sb, Te, Hg or Tl can be too wide as well as too narrow."], "caution": "Some of these results are doubtful; see the notes after them.", "values": {"net_doping_per_cm3": [1e+18, 1e+19, 1e+20, 1e+21], "seebeck_coefficient_microvolt_per_K": {"300 K": [-523, -330, -163, -47], "600 K": [-635, -438, -247, -81], "900 K": [-471, -482, -292, -106]}, "seebeck_coefficient_with_scattering_by_density_of_states_microvolt_per_K": {"300 K": [-429, -237, -87, -13], "600 K": [-547, -350, -168, -30], "900 K": [-481, -410, -221, -54]}, "seebeck_coefficient_by_axis_microvolt_per_K": {"best conducting": {"300 K": [-526, -332, -167, -48], "600 K": [-639, -442, -251, -81], "900 K": [-562, -486, -293, -105]}, "second": {"300 K": [-535, -340, -166, -52], "600 K": [-639, -442, -250, -84], "900 K": [-437, -483, -294, -107]}, "third": {"300 K": [-499, -305, -138, -30], "600 K": [-605, -409, -220, -74], "900 K": [-120, -453, -280, -120]}}, "conductivity_over_relaxation_time_1e18_per_ohm_m_s": {"300 K": [0.055, 0.54, 5.1, 37], "600 K": [0.045, 0.45, 4.3, 32], "900 K": [0.065, 0.36, 3.5, 27]}, "conductivity_over_relaxation_time_by_axis_1e18_per_ohm_m_s": {"best conducting": {"300 K": [0.11, 1.1, 10, 80], "600 K": [0.092, 0.91, 8.8, 68], "900 K": [0.12, 0.75, 7.2, 56]}, "second": {"300 K": [0.032, 0.32, 3.1, 23], "600 K": [0.028, 0.28, 2.7, 20], "900 K": [0.041, 0.23, 2.2, 17]}, "third": {"300 K": [0.025, 0.24, 2.0, 9.3], "600 K": [0.016, 0.16, 1.4, 8.3], "900 K": [0.028, 0.12, 1.1, 7.4]}}, "undoped_seebeck_coefficient_microvolt_per_K": {"600 K": -402, "900 K": -294}, "undoped_seebeck_coefficient_with_scattering_by_density_of_states_microvolt_per_K": {"600 K": -599, "900 K": -392}, "undoped_seebeck_coefficient_by_axis_microvolt_per_K": {"best conducting": {"600 K": -613, "900 K": -477}, "second": {"600 K": -197, "900 K": -146}, "third": {"600 K": 40, "900 K": 96}}, "undoped_conductivity_over_relaxation_time_1e18_per_ohm_m_s": {"600 K": 0.0014, "900 K": 0.047}, "undoped_conductivity_over_relaxation_time_by_axis_1e18_per_ohm_m_s": {"best conducting": {"600 K": 0.0025, "900 K": 0.083}, "second": {"600 K": 0.00097, "900 K": 0.032}, "third": {"600 K": 0.00073, "900 K": 0.027}}, "undoped_carriers_of_each_sign_per_cm3": {"600 K": 2.2e+16, "900 K": 9.5e+17}, "fermi_level_above_the_conduction_band_bottom_eV": {"300 K": [-0.09, -0.02, 0.05, 0.21], "600 K": [-0.24, -0.12, 0.0, 0.19], "900 K": [-0.4, -0.25, -0.07, 0.16]}, "conductivity_mass_in_electron_masses": {"300 K": [0.52, 0.52, 0.55, 0.75], "600 K": [0.63, 0.63, 0.65, 0.87], "900 K": [0.78, 0.78, 0.81, 1.1]}, "seebeck_mass_in_electron_masses": {"300 K": [1.3, 1.3, 1.5, 1.6], "600 K": [1.5, 1.5, 1.5, 1.4], "900 K": [1.5, 1.5, 1.5, 1.3]}, "highest_power_factor_over_relaxation_time_1e10_W_per_m_K2_s": {"300 K": 15, "600 K": 33, "900 K": 40}, "doping_at_that_power_factor_per_cm3": {"300 K": 2e+20, "600 K": 3e+20, "900 K": 4e+20}, "seebeck_coefficient_at_that_power_factor_microvolt_per_K": {"300 K": -117, "600 K": -161, "900 K": -179}, "gap_of_these_bands_eV": 0.93}, "structure": {"cell": {"a": 6.848, "b": 7.882, "c": 7.962, "alpha": 112.76, "beta": 102.87, "gamma": 101.44}, "sites": [["Mo", "2i", 0.2177, 0.5001, 0.4985], ["Te", "2i", 0.0354, 0.3851, 0.7283], ["Te", "2i", 0.1214, 0.8311, 0.6748], ["Te", "2i", 0.3895, 0.3578, 0.1906], ["Te", "2i", 0.4611, 0.2625, 0.5646], ["Br", "2i", 0.2561, 0.901, 0.083]], "relaxed_in": "r²SCAN+rVV10", "starting_structure": "a calculated one from the Materials Project"}, "ground_state": {"method": "r²SCAN+rVV10", "program": "dft", "energy_above_hull_meV_per_atom": 0, "magnetic_order": "none"}, "notes_on_the_results": {"notes": ["The undoped crystal's own electrons and holes change the coefficient by 10 μV/K or more up to 10¹⁸ per cm³ at 900 K, and the second set's often at heavier doping and lower temperature too. Those values hang on the gap, and on giving electrons and holes the same relaxation time. r²SCAN usually makes a gap too narrow. HSE06 gives these bands a gap of 1.29 eV.", "The bands have a gap of 0.93 eV, against a gap of 0.95 eV without spin–orbit coupling.", "Within 0.3 eV of their bottom, the conduction bands have minima at a point near k = (0.35, 0.42, −0.08) (2 valleys), at the zone-boundary point k = (0, 0.5, −0.5) (one valley, 0.05 eV higher) and at a point near k = (0.42, −0.3, 0.08) (2 valleys, 0.28 eV higher). Here k is in the reciprocal axes of the conventional cell. Valleys with a barrier of under 15 meV between them count as one.", "The undoped values hang on the gap, and the coefficient above all on the assumption that electrons and holes have the same relaxation time. At 600 K they hold only for a perfect crystal, since a real one's defects can outnumber so few carriers. At 300 K the gap is too wide for the sums to give them."]}, "run_times": {"this_property": ["r²SCAN single point (12 atoms, 36 k-points): 19 s on 4 vCPUs (AMD EPYC).", "r²SCAN single point (12 atoms, 120 k-points): 13 s on 16 vCPUs (AMD EPYC).", "r²SCAN single point with band energies, 3 runs (12 atoms, 80 k-points): from 11 s (bands at 15 k-points) to 26 s (bands at 204 k-points) on 16 vCPUs (AMD EPYC), summing to 52 s.", "r²SCAN+SOC single point with band energies, 5 runs (12 atoms, 60 k-points): from 46 s (bands at 62 k-points) to 3.2 min (bands at 135 k-points) on 16 vCPUs (Intel Xeon), summing to 9.0 min.", "BoltzTraP2, band interpolation and Boltzmann transport (12 atoms, 13 bands, 600 irreducible k-points): 6 s on 4 vCPUs (Intel Xeon).", "BoltzTraP2, band interpolation and search for valleys (12 atoms, 13 bands, 600 irreducible k-points): 4 s on 4 vCPUs (Intel Xeon).", "Together these used 2.7 vCPU-hours."]}}